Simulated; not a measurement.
{"formula": "Ba2OClF", "space_group": "P3m1", "property": "spin–orbit splittings at the band edges", "method": {"name": "r²SCAN with spin–orbit coupling", "program": "dft", "known_error": "In our tests on 11 semiconductors with no atom heavier than tellurium, r²SCAN's split-off energies were typically 5% under the measured ones (in Carrier and Wei, arXiv:cond-mat/0403409), while its gaps are usually too narrow, and its spin splittings have had only one test against measurement (Sakano et al., arXiv:1205.3005)."}, "notes": ["The bands, and so the gap, were made self-consistent with spin–orbit coupling, with no atom moved.", "Coordinates of k are in the reciprocal axes of the conventional cell.", "The remaining notes are on the crystal's structure and ground state.", "The gap in r²SCAN+rVV10 is typically 20 to 30% too narrow, by our tests."], "values": {"r²SCAN_gap_without_the_coupling_eV": 3.81, "r²SCAN_gap_with_the_coupling_eV": 3.8, "valence_top_at": "near k = (0.49, 0.02, 0)", "conduction_bottom_at": "Γ", "valence_spin_splitting_meV": 5, "valence_spin_splitting_coefficient_α_eV_Å": 0.08, "conduction_spin_splitting_meV": 0, "conduction_spin_splitting_coefficient_α_eV_Å": "under 0.05"}, "structure": {"cell": {"a": 4.368, "c": 7.459}, "sites": [["Ba", "1a", 0, 0, 0], ["Ba", "1b", "1/3", "2/3", 0.4254], ["O", "1a", 0, 0, 0.3271], ["Cl", "1c", "2/3", "1/3", 0.7261], ["F", "1b", "1/3", "2/3", 0.062]], "relaxed_in": "r²SCAN+rVV10", "starting_structure": "a calculated one from the Alexandria database"}, "ground_state": {"method": "r²SCAN+rVV10", "program": "dft", "energy_above_hull_meV_per_atom": 20, "magnetic_order": "none"}, "notes_on_the_results": {"notes": ["Without the coupling, neither edge is a threefold level that lies clear of the other bands, so no split-off energy is given.", "Spins at the valence edge: the band's two branches lie 4.9 meV apart. The edge lies 0.030 Å⁻¹ from M, where time reversal makes them meet, and 1.3 meV higher than the band there. Near M they part by 2αk, with a linear coefficient α of 0.08 eV Å along [0 1 0], under 0.05 roughly along [2 1 0], and next to nothing at right angles to both. The spins mix Rashba's pattern with Dresselhaus's. Their component along any one axis makes up at most 87% of their squared length, with each direction of k weighted by its splitting squared. The points that are equivalent to it, or nearly, have other axes, and over them all the share is 64%. Rashba's pattern makes up 59% of the spins' squared length, with the same weights.", "Spins at the conduction edge: the band's two branches lie within 1 meV of each other. Near Γ they have no splitting that is linear in k, or one with a coefficient under 0.05 eV Å. The fit gives about 0.015, which is too small to be resolved here."]}, "run_times": {"this_property": ["r²SCAN single point, 2 runs (5 atoms): 4 s (81 k-points) and 7 s (375 k-points) on 4 vCPUs.", "r²SCAN single point with band energies, 2 runs (5 atoms, 81 k-points): 6 s (bands at 31 k-points) and 11 s (bands at 69 k-points) on 4 vCPUs (Intel Xeon).", "r²SCAN+SOC single point with band energies (5 atoms, 81 k-points, with a search for the band edges over many further k-points): 12 s on 16 vCPUs (AMD EPYC).", "Together these used 5.1 vCPU-minutes."]}}